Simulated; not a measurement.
{"film": "amorphous In–Ga oxide (In:Ga = 1:1)", "defect": "one added H", "method": "Plane-wave PAW DFT in VASP 6.6.1, with the potentials In_d, Ga_d_GW, Zn, O and H, at 450 eV, in a periodic amorphous cell of about 72 metal atoms, made self-consistent at the one k-point (¼, ¼, ¼). Each run begins with a rough one in PBEsol, which in a charged cell gives a BRMIX warning, as it starts from neutral atoms. Every run is a single point at a structure that r²SCAN relaxed in our DFT code, in a cell that a learned potential had quenched. A defect's structure is a minimum from a search about one site. It needn't be the lowest there, nor its charge the stable one. The cell has one defect for about 100 O, and a uniform background cancels any charge. Its O are matched to the perfect film's by the least movement, which also names any vacant site, and a distance from the defect is from the nearest of that site and its H. r²SCAN and LAK are meta-GGAs, and HSE06 is a screened hybrid. A quadrupole coupling, as NMR sees it, is C_Q = eQV_zz/h, where V_zz is the largest principal value in size of the electric field gradient at the nucleus, with the atoms at rest and no spin. η is that tensor's asymmetry, from 0 to 1, and near 1 the sign of C_Q means little. Q is 2.85783 for ²H, −25.58 for ¹⁷O, 772 for ¹¹⁵In, 107 for ⁷¹Ga and 122 for ⁶⁷Zn, in mb (Pyykkö, Mol. Phys. 116, 1328, 2018), the last good to 8%. The cores are frozen, so their polarisation is left out. The atoms described are any H, any hydroxyl's O, the nearest metal to any H on metal and, where electrons are trapped, the nearby metal or pair of metals whose spheres gain most s electrons in r²SCAN. Beside an H, those must also match the metals that hold the electrons in our DFT code. If that leaves no O or no metal, the most changed one is added, which is that within 4 Å whose 1s level the defect moves most, up or down. In, Ga and Zn count as bonded to O within 2.65, 2.35 and 2.5 Å, and to H within 2.45, 2.2 and 2.25, and H to O within 1.3.", "film's_making": "The film is modelled by 8 cubic, periodic and stoichiometric cells of 180 atoms, with no surface and no hydrogen of their own. A learned potential cooled each from a melt, at 10 K/ps from 1,900 to 700 K, at no pressure. r²SCAN relaxed the cells to zero pressure, though a cube keeps a shear stress of about 1 GPa, and aged them: it put a vacancy (neutral, and +2) or a proton at each O, or a hydride beside each metal atom, relaxed, undid that and relaxed again, and kept any form that was over 0.04 eV lower with no O–O or metal–metal bond. A wider search can still find lower ones. A sputtered or ALD film isn't made so, and its structure may differ.", "known_errors": "Against PySCF's r²SCAN with all electrons in 11 small molecules, the gradients at In, Ga and Zn were on average 10 to 12% too small with the usual potentials, and 2 to 4% with semicore ones, which free the next s and p shells. With either they were about 4% too small at O, and 3% too large at H. In four cells of amorphous InGaZnO₄, semicore potentials raised In's by 10%, Ga's by 9% and Zn's by 4%. No value here is corrected for that. In five defects' cells with the usual potentials, a cutoff of 600 eV or four k-points moved an element's in r²SCAN by under 1% on average. No larger cell was tried, and no second code has repeated a film.", "lab_check": "Against seven measured couplings of Zn, Ga and O in crystalline oxides and hydroxides, r²SCAN's median miss was 20%, which misses our bar of 15%, LAK's 20% and HSE06's 18%. r²SCAN's were 20 to 26% too small at three Ga, 43% at the one Zn, and up to 17% too large at three O. With semicore potentials, which we tried afterwards, its median miss was 18%. We found none at In or H, or in a film.", "series": "Quadrupole couplings: added H atoms in amorphous In–Ga oxide (In:Ga = 1:1)", "cell": {"name": "cell 3, site 88", "atoms_with_no_defect": "In36 Ga36 O108", "side_Å": 13.2, "film's_density_g/cm³": 6.02}, "charge": "−1", "hydrogen_is": "a hydroxyl", "atoms_within_4_Å_of_the_defect_or_described_below,_by_their_numbers_in_this_cell,_xyz_in_Å": "H 180: 0.00 0.00 0.00; O 75: 0.84 0.44 0.33; O 153: -1.39 -0.69 -0.46; Ga 45: 0.74 2.26 -0.77; O 123: -0.75 1.71 -1.75; In 14: 1.54 -1.57 1.33; O 138: -1.50 0.79 2.17; In 8: 0.48 1.56 2.24; O 165: 2.18 -1.71 -0.70; In 10: -1.36 -0.12 -2.59; O 94: -0.25 -2.50 1.60; In 5: -2.92 0.26 0.59; In 13: -1.72 -2.67 0.07; O 88: 0.89 -0.36 3.12; O 72: 0.87 3.04 0.91; In 6: 3.25 0.16 -0.53; O 99: 2.33 1.72 -1.64; In 30: -1.19 -1.22 3.07; O 73: 3.34 -0.44 1.57; O 168: 0.09 -1.36 -3.47; O 129: -2.91 -1.67 1.71; Ga 52: -3.72 -1.15 -2.27", "about_this_form": ["A wider search in r²SCAN has since found a lower form at this site and charge.", "Its H is bonded as at charge +1, and metals nearby trap the two further electrons. Except in Ga-rich films with no In, such forms nearly always lie over their site's form at +1 in HSE06, even with the Fermi level at the conduction edge.", "The film doesn't go back once this defect is undone, so its changes include a lasting rearrangement."], "nuclei": [{"nucleus": "²H of atom 180", "is": "a hydroxyl's H", "neighbours_(and_how_many_O_each_metal_has)": "nearest O at 1.011 and 1.62 Å; its O has Ga at 2.13 Å (5 O), In at 2.24 Å (5 O), In at 2.36 Å (6 O), In at 2.57 Å (6 O)", "C_Q_MHz": {"r²SCAN": 0.17, "LAK": 0.167, "HSE06": 0.17}, "η": {"r²SCAN": 0.07, "LAK": 0.07, "HSE06": 0.06}}, {"nucleus": "¹⁷O of atom 75", "is": "a hydroxyl's O", "neighbours_(and_how_many_O_each_metal_has)": "Ga at 2.13 Å (5 O), In at 2.24 Å (5 O), In at 2.36 Å (6 O), In at 2.57 Å (6 O); H at 1.011 Å", "from_the_defect_Å": 1.01, "in_the_perfect_film": "In at 2.19 Å (5 O), Ga at 2.20 Å (5 O), In at 2.23 Å (5 O), In at 2.31 Å (6 O), In at 2.36 Å (6 O)", "moved_from_there_Å": 0.18, "in_the_perfect_film_in_r²SCAN": {"C_Q_MHz": -1.85, "η": 0.69}, "C_Q_MHz": {"r²SCAN": -4.19, "LAK": -4.49, "HSE06": -4.14}, "η": {"r²SCAN": 0.63, "LAK": 0.55, "HSE06": 0.64}}, {"nucleus": "¹¹⁵In of atom 10", "is": "a metal with a share of the trapped electrons", "neighbours": "O at 2.10, 2.10 and 2.20 Å; nearest metal Ga at 2.60 Å", "from_the_defect_Å": 2.92, "in_the_perfect_film": "O at 2.07, 2.08, 2.20, 2.23 and 2.31 Å; nearest metal Ga at 2.98 Å", "moved_from_there_Å": 1.7, "s_electrons_gained_in_r²SCAN": 0.16, "in_the_perfect_film_in_r²SCAN": {"C_Q_MHz": 318, "η": 0.94}, "C_Q_MHz": {"r²SCAN": 312, "LAK": 318, "HSE06": 334}, "η": {"r²SCAN": 0.58, "LAK": 0.66, "HSE06": 0.61}}, {"nucleus": "⁷¹Ga of atom 52", "is": "a metal with a share of the trapped electrons", "neighbours": "O at 1.82, 1.86 and 1.90 Å; nearest metal In at 2.60 Å", "from_the_defect_Å": 4.5, "in_the_perfect_film": "O at 1.80, 1.83, 1.85 and 1.96 Å; nearest metal In at 3.06 Å", "moved_from_there_Å": 0.21, "s_electrons_gained_in_r²SCAN": 0.08, "in_the_perfect_film_in_r²SCAN": {"C_Q_MHz": 23.4, "η": 0.52}, "C_Q_MHz": {"r²SCAN": 11.9, "LAK": 12.9, "HSE06": 12.4}, "η": {"r²SCAN": 0.42, "LAK": 0.61, "HSE06": 0.49}}], "other_atoms_within_4_Å": {"columns": "the atom (and its neighbours), its distance from the defect in Å, C_Q in MHz in the perfect film in r²SCAN, the same here in r²SCAN, LAK and HSE06, and η here in r²SCAN", "rows": ["O 153 (In3, was In3Ga) 1.62 2.98 3.35 3.22 3.64 0.64", "Ga 45 (5 O) 2.51 -17.8 -16.1 -16.2 -16.7 0.44", "O 123 (In2Ga) 2.56 5.60 6.05 5.74 6.26 0.36", "In 14 (6 O) 2.57 -235 -255 -253 -270 0.27", "O 138 (In4) 2.75 -2.35 -1.69 -1.60 -1.80 0.80", "In 8 (5 O) 2.77 260 -275 -272 -292 0.93", "O 165 (In2Ga, was In3Ga) 2.85 -1.98 5.52 5.14 5.77 0.55", "O 94 (In3) 2.98 4.32 3.43 3.19 3.63 0.51", "In 5 (5 O, was 6 O) 2.99 252 286 282 304 0.65", "In 13 (6 O) 3.18 161 207 205 217 0.99", "O 88 (In4) 3.27 2.03 2.28 2.18 2.36 0.18", "O 72 (In2Ga) 3.29 4.67 4.46 3.97 4.78 0.30", "In 6 (6 O) 3.30 72 -93 -92 -97 0.12", "O 99 (InGa2) 3.33 4.82 5.63 5.18 5.90 0.20", "In 30 (6 O) 3.51 188 160 157 169 0.59", "O 73 (In2Ga2) 3.72 2.56 2.23 2.06 2.37 0.20", "O 168 (In2Ga) 3.73 5.58 5.14 4.75 5.40 0.03", "O 129 (In3Ga) 3.76 -2.27 -1.99 -1.86 -2.07 0.39"]}, "run_times": ["r²SCAN ground state, with core levels and field gradients, in VASP, 2 runs (180 to 181 atoms): 501 to 730 s each on 16 vCPUs (AMD EPYC, Intel Xeon).", "LAK ground state, with core levels and field gradients, in VASP (181 atoms): 1,178 s on 16 vCPUs (AMD EPYC).", "HSE06 ground state, with core levels and field gradients, in VASP (181 atoms): 3,922 s on 16 vCPUs (AMD EPYC)."]}